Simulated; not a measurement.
{"formula": "SnSeS", "space_group": "P3m1", "property": "point defect", "of": {"defect": "Al on Sn's site"}, "method": {"name": "r²SCAN+rVV10 supercell at one k-point, searched from several starting structures in PBEsol, corrected for its size, and set against HSE06's band edges", "program": "VASP 6.6.1, with our DFT code for the band edges and the permittivity, and pydefect 0.10.1 for the correction", "known_error": "Twenty-four acceptors' levels were 0.26 eV from measured ones on average, and mostly too deep, and localised holes were up to 0.8 eV too deep; formation energies were 0.5 eV off for Schottky and Frenkel pairs, nearly all in halides, and a like calculation of neutral oxygen vacancies was 0.8 eV off."}, "notes": ["Charges from +1 to −1 were calculated, in a supercell of 54 atoms whose images lie 11.2 Å apart. There, at one mean-value k-point, away from Γ, VASP relaxed nine defect structures with PBEsol, and then, with r²SCAN+rVV10, the best at each charge that the defect held. A relaxation stops, often at its first step in the second functional, once it is predicted to gain under 4 meV more in the first or 8 meV in the second, and that gain is counted. One that runs out of steps may have up to 50 meV left. The size correction (after Kumagai and Oba) uses a static permittivity of 6.7 to 19.0 by axis.", "This Al has no valence electron left to give once the defect's charge is −1, so at +1 the further holes are on the host's atoms. Only the nearest neighbours are listed, so longer bonds may be left out.", "The remaining notes are on the crystal's structure and ground state.", "The gap in r²SCAN+rVV10 is typically 20 to 30% too narrow, by our tests.", "With spin–orbit coupling a gap in r²SCAN+rVV10 is usually too narrow, so it needn't be nearer the real one than the gap without."], "caution": "Some of these results are doubtful; see the notes after them.", "structure": {"cell": {"a": 3.744, "c": 6.097}, "sites": [["Sn", "1a", 0, 0, 0], ["Se", "1b", "1/3", "2/3", 0.2611], ["S", "1c", "2/3", "1/3", 0.7624]], "relaxed_in": "r²SCAN+rVV10", "starting_structure": "a calculated one from the Materials Project"}, "values": {"host_band_gap_eV": 1.62, "stable_charges": [1, 0, -1], "transition_levels": [{"charges": "+1/0", "above_valence_band_eV": null, "below_conduction_band_eV": null}, {"charges": "0/-1", "above_valence_band_eV": 0.68, "below_conduction_band_eV": 0.94, "kind": "hole localised at the defect"}], "formation_energy_with_fermi_level_at_valence_band_top_eV": {"+1": 1.04, "0": 1.04, "-1": 1.72}, "formation_energy_with_fermi_level_in_mid_gap_eV": 0.91, "growth_for_these_energies": {"favours_the_defect": "most", "chemical_potentials_from_elements_at_0_K_eV": {"Al": -2.97, "Sn": -1.33}, "in_equilibrium_with": ["the phases into which the crystal would decompose, in its place", "elemental Se", "solid SnS₂ from the Materials Project", "solid SnSe₂ from the Materials Project", "solid Al₂S₃ from the Materials Project"]}, "unpaired_electrons": {"+1": 0, "0": 1, "-1": 0}}, "ground_state": {"method": "r²SCAN+rVV10", "program": "our DFT code", "energy_above_hull_meV_per_atom": 14, "magnetic_order": "none"}, "notes_on_the_results": {"notes": ["Aligned by the mean electrostatic potential, HSE06's valence-band top lies 0.24 eV below r²SCAN+rVV10's, and its conduction-band bottom 0.18 eV above r²SCAN+rVV10's, whose gap is 1.20 eV with the supercell's settings. These values leave out spin–orbit coupling, which narrows the ground state's gap by 0.12 eV. Unless it is said below, a deep level stays put while those edges move, so its depth changes by that edge's shift.", "The level (+1/0) isn't settled, since if the localised hole comes out too deep, it comes out too near the valence band. The crossing (+1/−1) doesn't depend on that, and lies 0.34 eV above the valence-band top. At the level (0/−1) the hole is localised on a single Se (one with 1 Al and 2 Sn neighbours). Its energy is taken from the orbital that it empties, in the distorted cell with that orbital filled, since r²SCAN would spread it out, and moves with the valence-band top from r²SCAN to HSE06. In our tests holes that spread this far over their neighbours came out 0.2 to 0.3 eV too deep in a cell of the usual size.", "At a charge of −1, it has 3 S at 2.47 to 2.50 Å and 3 Se at 2.58 to 2.61 Å, where Sn had 3 S at 2.60 Å and 3 Se at 2.68 Å. At a charge of +1, it has 3 S at 2.42 to 2.49 Å and 3 Se at 2.49 to 2.63 Å, where Sn had 3 S at 2.60 Å and 3 Se at 2.68 Å, and 2 S atoms have moved 0.8 to 0.9 Å off their sites, and two S have formed a bond of 2.08 Å. At a charge of 0 the defect has the localised hole. 48% of its orbital is on one Se, with 32% in all on four more Se nearby. The first Se's bond to Al, of 2.61 Å, lengthens by 0.55 Å, and its 2 bonds to Sn, of 2.65 Å, lengthen by 0.03 Å. The Se moves 0.37 Å relative to those neighbours.", "These energies put the crystal 14 meV per atom above its competing phases of other formulas, which is within the functional's error, so it is taken as level with them, which narrows the chemical potentials' range or fixes them.", "The following capture's numbers are only for information, and aren't settled, since the carrier is loosely trapped, and in GaN such a one's emission came out 0.8 eV too low. At a charge of 0 the defect can capture an electron from the conduction-band bottom, which frees 0.94 eV. The atoms then move, by 3.3 amu^½ Å in mass-weighted distance, and give 0.46 eV to phonons, so the emission peaks at 0.48 eV. Of that relaxation, 0.12 eV is the correction for the cell's size, mostly for the ions' polarisation beyond it. The motion and its forces are only those within the cell. By the forces that set off that motion, the phonons' mean energy is 22 meV, and so the Huang–Rhys factor is 21. That makes the band 0.24 eV wide at half its height in the cold, and 0.38 eV at 300 K. The two states' parabolas cross 0.12 eV up, which is the classical barrier to capture without light. Any error in HSE06's gap passes into these energies.", "These numbers aren't settled, and are only for information. Counted from the valence-band top, the runs put the level (+1/0) at 0.00 eV.", "The remaining notes are on the crystal's structure and ground state.", "Another structure of this formula, one from OQMD in space group Pmn2_1, lies 9 meV per atom below the crystal."]}, "run_times": {"this_property": ["Our DFT code, r²SCAN single point, 2 runs (3 atoms): 6 s (144 k-points) and 11 s (600 k-points) on 4 vCPUs (AMD EPYC).", "Our DFT code, r²SCAN single point with band energies, 3 runs (3 atoms, 144 k-points): from 6 s (bands at 35 k-points) to 8 s (bands at 127 k-points) on 4 vCPUs (AMD EPYC), summing to 20 s.", "Our DFT code, HSE06 single point with band energies (3 atoms, 243 k-points, bands at 5 k-points): 41 s on 16 vCPUs (Intel Xeon).", "Our DFT code, r²SCAN single point with band energies (3 atoms, 288 k-points, bands at 4 k-points): 4 s on 4 vCPUs (Intel Xeon).", "Our DFT code, r²SCAN DFPT Γ-point phonons, permittivity and Born charges with their ground state (3 atoms, 243 k-points, further k-points of its own for the field's response): 44 s on 4 vCPUs (Intel Xeon).", "pydefect, finite-size charge corrections, 15 runs: 2 to 3 s each on 4 vCPUs, summing to 36 s.", "Its runs, timed or not, include those on the perfect crystal, and any on an element, but not those behind its hull of competing phases."]}}